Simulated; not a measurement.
{"formula": "K3Bi2V3O12", "space_group": "C2/c", "property": "refractive index and optical absorption", "method": {"name": "r²SCAN with spin–orbit coupling, by independent particles, with the shift that would give HSE06's gap without the coupling, and without excitons, local fields or phonons", "program": "dft", "known_error": "In our tests it missed 15 measured gaps of compounds of Tl, Pb or Bi by 0.4 eV on average, mostly too low, and eight refractive indices were 4% too high."}, "notes": ["Each transition is smeared by 0.1 eV, which limits how well an onset is placed.", "The onsets share the error of HSE06's gap. In our tests on 35 oxides of early transition metals to which it gave over 4 eV, HSE06's gap was always wider than the measured one, mostly an edge of absorption, by 1.0 eV on average.", "The remaining notes are on the crystal's structure and ground state.", "With spin–orbit coupling a gap in r²SCAN is usually too narrow, so it needn't be nearer the real one than the gap without."], "caution": "The crystal's structure or ground state is in some doubt; see the notes after the results.", "structure": {"cell": {"a": 13.949, "b": 13.833, "c": 7.123, "beta": 113.09}, "sites": [["K", "4a", 0, 0, 0], ["K", "4e", 0, 0.2258, 0.25], ["K", "4e", 0, 0.4837, 0.25], ["Bi", "8f", 0.2345, 0.3544, 0.154], ["V", "4e", 0, 0.7441, 0.25], ["V", "8f", 0.241, 0.3891, 0.6372], ["O", "8f", 0.0709, 0.3313, 0.9531], ["O", "8f", 0.0746, 0.184, 0.6712], ["O", "8f", 0.1473, 0.0635, 0.3554], ["O", "8f", 0.1652, 0.4804, 0.6581], ["O", "8f", 0.1761, 0.3348, 0.4015], ["O", "8f", 0.2346, 0.1918, 0.156]], "relaxed_in": "r²SCAN", "starting_structure": "a measured one from the Crystallography Open Database"}, "values": {"refractive_index_at_long_wavelengths": 2.02, "electronic_permittivity": 4.08, "refractive_index_at_589_nm": 2.09, "refractive_index_at_589_nm_by_polarisation": {"at 46° from a": 2.06, "along b": 2.1, "at 22° from c": 2.1}, "birefringence_at_long_wavelengths": 0.039, "birefringence_at_589_nm": 0.044, "abbe_number": 20, "onset_of_direct_absorption_at_1_per_μm_eV": 3.93, "onset_above_band_gap_eV": 0.02, "onset_of_direct_absorption_at_10_per_μm_eV": 4.19, "direct_absorption_at_589_nm_per_μm": 0, "efficiency_of_an_ideal_solar_cell_0.5_μm_thick_by_direct_absorption_percent": 0.1}, "ground_state": {"method": "r²SCAN", "program": "dft", "energy_above_hull_meV_per_atom": 0, "magnetic_order": "none"}, "notes_on_the_results": {"notes": ["Every transition is moved up by 0.93 eV, which without the coupling would make the least direct gap 4.17 eV, as in HSE06. The coupling narrows r²SCAN's least direct gap by 0.25 eV, to 3.00 eV, which the shift makes 3.93 eV. It narrows r²SCAN's band gap by 0.25 eV, and the same change turns the 4.15 eV in HSE06 into 3.91 eV.", "Some polarisation reaches 1 per μm at 3.93 eV, and at 4.16 eV all of them do, a spread of 0.23 eV. The first polarisation lies at 3° from c and the last nearly perpendicular to the bc plane, 85° apart.", "Up to 11 eV, the mean ε₂, smoothed by 0.1 eV, has peaks of 4.5 at 5.7 eV, 5.7 at 7.4 eV and 6.0 at 8.6 eV.", "Without the coupling, by the same functional and shift, absorption would reach 1 per μm at 4.17 eV, which is 0.02 eV above its band gap of 4.15 eV; the spread between polarisations would be 0.32 eV; the index at 589 nm would be 2.06; the Abbe number would be 22.3; a film's efficiency would be 0.0%.", "The remaining notes are on the crystal's structure and ground state.", "The ground state's band edges weren't searched for again with spin–orbit coupling, so its gap with that may be too wide.", "Without spin–orbit coupling, a wide gap in r²SCAN of an oxide of Bi is typically within about 10% of the measured edge of absorption."]}, "run_times": {"this_property": ["r²SCAN single point (40 atoms, 18 k-points): 22 s on 4 vCPUs (AMD EPYC).", "HSE06 single point with band energies (40 atoms, 12 k-points, bands at 6 k-points): 86 s on 16 vCPUs (AMD EPYC).", "r²SCAN+SOC single point with band energies (40 atoms, 18 k-points, with a search for the band edges over many further k-points): 62 s on 16 vCPUs (AMD EPYC).", "r²SCAN+SOC single point with independent-particle optics (40 atoms, 36 k-points, 288-point k-mesh for the optics, 656 bands): 18 min on 16 vCPUs (AMD EPYC).", "r²SCAN single point with independent-particle optics, 2 runs (40 atoms, 328 bands): 55 s (32 k-points, 16-point k-mesh for the optics, k·p interpolation between the k-points) and 2.6 min (36 k-points, 288-point k-mesh for the optics) on 16 vCPUs (AMD EPYC).", "Together these used 6.5 vCPU-hours."]}}